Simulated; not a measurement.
{"formula": "Cs2KAg3As2", "space_group": "R-3m", "property": "orbital make-up of the electronic states", "method": {"name": "r²SCAN+rVV10, with Löwdin's projections of the states", "program": "our DFT code", "known_error": "In our tests on 61 crystals, our DFT code and VASP agreed within 0.05 eV on a centre and 1 point on a share nine times in ten, but another choice of orbitals often changes a share by 10 to 60% of itself, and typically moves a centre by 0.1 eV, or by 0.3 for an early metal's d and 0.7 for a metal's p."}, "notes": ["Our DFT code projects the states on free atoms' orbitals, made orthogonal by Löwdin's method, and our own script averages over energy, so counts and shares are approximate.", "A shell's centre is the mean energy of the middle 80% of its filled states, over all its element's atoms, and its marks are the means around their 10% and 90% points. Its count includes its share of the bonds, so a formally empty shell has one too.", "The shares of the highest filled and the lowest empty state are means over any states that are degenerate with them. Those within 0.3 eV can differ, since a flatter band nearby can outweigh that state.", "The empty d shell of Cs isn't projected on, so the other atoms' shares take in part of that weight.", "These states are calculated without spin–orbit coupling, which would split Cs 5p.", "The remaining notes are on the crystal's structure and ground state.", "The gap in r²SCAN+rVV10 is typically 20 to 30% too narrow, by our tests."], "caution": "Some of these results are doubtful; see the notes after them.", "structure": {"cell": {"a": 6.313, "c": 21.737}, "sites": [["Cs", "6c", 0, 0, 0.4095], ["K", "3a", 0, 0, 0], ["Ag", "9d", 0.5, 0, 0.5], ["As", "6c", 0, 0, 0.2481]], "relaxed_in": "r²SCAN+rVV10", "starting_structure": "a calculated one, made by putting other elements into a structure from the Materials Project or the Crystallography Open Database and relaxing it with the learned potential PET-OMat"}, "values": {"filled_shells": {"Cs 5p": {"electrons_per_atom": 6.0, "centre_eV": -8.79, "lower_mark_eV": -9.3, "upper_mark_eV": -8.3}, "K 3p": {"electrons_per_atom": 6.0, "centre_eV": -15.25, "lower_mark_eV": -15.3, "upper_mark_eV": -15.2}, "Ag 4d": {"electrons_per_atom": 9.8, "centre_eV": -3.78, "lower_mark_eV": -4.5, "upper_mark_eV": -3.0}, "As 4s": {"electrons_per_atom": 1.8, "centre_eV": -9.66, "lower_mark_eV": -10.4, "upper_mark_eV": -5.4}, "As 4p": {"electrons_per_atom": 4.4, "centre_eV": -1.15, "lower_mark_eV": -4.3, "upper_mark_eV": -0.2}}, "shares_within_0.3_eV_of_the_valence_band_top_percent": {"As 4p": 75, "Ag 4d": 12, "the rest": 13}, "shares_within_0.3_eV_of_the_conduction_band_bottom_percent": {"As 4p": 14, "As 4s": 4, "Ag 4d": 1, "the rest": 81}, "shares_of_the_highest_filled_state_percent": {"As 4p": 86, "Ag 4d": 9, "the rest": 5}, "shares_of_the_lowest_empty_state_percent": {"As 4p": 21, "As 4s": 5, "the rest": 74}}, "ground_state": {"method": "r²SCAN+rVV10", "program": "our DFT code", "energy_above_hull_meV_per_atom": 64, "magnetic_order": "none"}, "notes_on_the_results": {"notes": ["Energies are from the valence-band top, and states are counted down to −12 eV, or −17 for Cs 5p, K 3p, As 4s and As 4p. A shell may have gaps between its marks, so its centre is a mean and needn't be a level. Weight in a distant band can pull a mark far out, and the centre too.", "The highest energy at which Cs 5p holds most of the states is −8.31 eV, and the next band begins 3.35 eV above that. The highest energy at which K 3p holds most of the states is −15.16 eV, and the next band begins 4.70 eV above that.", "The rest of the states lies in shells that aren't named, such as most elements' outer s, or in no orbital, as between the atoms. At the conduction-band bottom it is so large that the named shells are a poor description. Most metals' empty p shells aren't projected on, so their neighbours' counts and shares take in part of that weight."]}, "run_times": {"this_property": ["Our DFT code, r²SCAN+rVV10 single point with density of states (8 atoms, 5×5×5 k-mesh, 11×11×11 k-mesh for the density of states): 18 s on 16 vCPUs (Intel Xeon)."]}}